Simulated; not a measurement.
{"formula": "LaNiPdAl", "space_group": "P6_3mc", "property": "plasma frequency and Fermi velocity", "method": {"name": "r²SCAN", "program": "The DFT code and BoltzTraP2 26.3.1", "known_error": "In our tests on 28 metals, its plasma frequencies missed the measured ones by 13% in the median and were mostly too high, most of all in the magnets Fe and FeSn, at 1.7 and 2.6 times the measured."}, "notes": ["BoltzTraP2 interpolated the bands from 637 irreducible k-points. The sums over the Fermi surface are at 300 K, without spin–orbit coupling. The plasma frequency is Drude's, unscreened. All electrons are taken to have one mean free path λ, which isn't calculated. Correlations that make electrons heavier are left out."], "values": {"plasma_frequency_eV": 4.59, "rms_fermi_velocity_1e5_m_per_s": 5.1, "resistivity_times_mean_free_path_1e-16_ohm_m2": 12.7, "lowest_plasma_frequency_eV": 3.6, "highest_plasma_frequency_eV": 5.02, "resistivity_times_mean_free_path_along_best_axis_1e-16_ohm_m2": 11.1, "resistivity_times_mean_free_path_along_worst_axis_1e-16_ohm_m2": 17.7}, "structure": {"cell": {"a": 4.297, "c": 9.879}, "sites": [["La", "2b", "1/3", "2/3", 0], ["Ni", "2b", "1/3", "2/3", 0.302], ["Pd", "2b", "1/3", "2/3", 0.6949], ["Al", "2a", 0, 0, 0.2592]], "relaxed_in": "r²SCAN", "starting_structure": "a calculated one from the Open Quantum Materials Database"}, "ground_state": {"method": "r²SCAN", "program": "dft", "energy_above_hull_meV_per_atom": 85, "magnetic_order": "none"}, "notes_on_the_results": {"notes": ["The plasma frequency is 5.02 eV in the ab plane and 3.60 along c, with a root mean square of 4.59. On their own k-mesh, these sums have 0.61 states per eV and atom at the Fermi level.", "The resistivity times λ is 11.1 × 10⁻¹⁶ Ω m² in the ab plane and 17.7 along c, with a harmonic mean of 12.7."]}, "run_times": {"this_property": ["r²SCAN single point with band energies, 2 runs (8 atoms, 324 k-points): 11 s (bands at 48 k-points) and 28 s (bands at 108 k-points) on 4 vCPUs.", "r²SCAN single point with band energies, 5 runs (8 atoms, 324 k-points): from 17 s (bands at 288 k-points) to 46 s (bands at 320 k-points) on 16 vCPUs (Intel Xeon), summing to 2.4 min.", "BoltzTraP2, band interpolation and Boltzmann transport, 4 runs (8 atoms): from 4 s (5 bands, 48 irreducible k-points) to 7 s (6 bands, 637 irreducible k-points) on 4 vCPUs (Intel Xeon), summing to 21 s.", "Together these used 42 vCPU-minutes."]}}